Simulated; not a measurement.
{"formula": "MgTe2O5", "space_group": "Pbcn", "property": "point defect", "of": {"defect": "O vacancy", "site": ["O", "8d", 0.1897, 0.2051, 0.1832]}, "method": {"name": "HSE06 supercell at one k-point, with the atoms held where r²SCAN left them after a search in PBEsol, and corrected for its size", "program": "VASP 6.6.1, with our DFT code for the band gap and the permittivities, and pydefect 0.10.1 for the correction", "known_error": "Seven anion vacancies' levels were 0.5 eV from measured ones on average."}, "notes": ["Charges from +2 to 0 were calculated, in a supercell of 128 atoms whose images lie 12.9 Å apart. There, at one mean-value k-point, away from Γ, VASP relaxed nine defect structures with PBEsol, and then, with r²SCAN, the best at each charge that the defect held. A relaxation stops, often at its first step in the second functional, once it is predicted to gain under 4 meV more in the first or 8 meV in the second, and that gain is counted. One that runs out of steps may have up to 50 meV left. The size correction (after Kumagai and Oba) uses a static permittivity of 8 to 21 by axis. Of three sites it is on the one that is lowest at a charge of +2, by 0.34 and 1.41 eV in PBEsol. Its other charges were started only there, and on another site its levels may differ.", "The remaining notes are on the crystal's structure and ground state.", "The gap in r²SCAN is typically 20 to 30% too narrow, by our tests."], "caution": "Some of these results are doubtful; see the notes after them.", "structure": {"cell": {"a": 7.291, "b": 10.697, "c": 5.988}, "sites": [["Mg", "4c", 0, 0.0574, 0.25], ["Te", "8d", 0.1347, 0.3455, 0.009], ["O", "4c", 0, 0.4372, 0.25], ["O", "8d", 0.1485, 0.066, 0.5504], ["O", "8d", 0.1897, 0.2051, 0.1832]], "relaxed_in": "r²SCAN", "starting_structure": "a measured one from the Crystallography Open Database"}, "values": {"host_band_gap_eV": 3.37, "stable_charges": [2, 0], "further_charges_may_be_stable": true, "transition_levels": [{"charges": "+2/0", "above_valence_band_eV": 1.21, "below_conduction_band_eV": 2.15}]}, "ground_state": {"method": "r²SCAN", "program": "our DFT code", "energy_above_hull_meV_per_atom": 10, "magnetic_order": "none"}, "notes_on_the_results": {"notes": ["VASP then ran HSE06 on three of the defect's structures and on the perfect cell, with the atoms held. Those are the states that were stable in r²SCAN or might become so, and the hybrid hasn't tested any other charge. The valence-band top is the perfect cell's highest level, moved by r²SCAN's step from its k-point to the true top, and the gap of 3.4 eV is HSE06's by our DFT code. These values leave out spin–orbit coupling, which narrows the ground state's gap by 0.05 eV.", "As the Fermi level rises through the gap, the defect's charge goes from +2 to 0. (+2/0) lies 1.21 eV above the valence-band top and 2.15 eV below the conduction-band bottom. It takes more than one electron at once, but there the charge +1 lies 0.09 eV higher, so near that a negative U isn't shown. No negative state was found to be stable in the gap.", "Counting from the valence-band top, the study from r²SCAN's energies, in the same gap, has (+2/0) at 1.12 eV.", "At a charge of +2, its nearest Te (at first 1.87 Å away) moves about 0.45 Å outwards, and its nearest Mg (at first 2.14 Å away) moves about 0.25 Å outwards. At a charge of 0, its nearest Te (at first 1.87 Å away) moves about 0.25 Å inwards, and its nearest Mg (at first 2.14 Å away) moves about 0.2 Å outwards.", "No run was made at a negative charge, since the search stops where PBEsol shows no level of the defect's own for more electrons, so such a state isn't ruled out.", "HSE06 often makes so wide a gap too narrow, by a few tenths of an eV or, in the widest, by over 2 eV, so levels may lie further from one edge or both than is given, and one just inside the true gap may be missed."]}, "run_times": {"this_property": ["Our DFT code, r²SCAN single point (32 atoms, 24 k-points): 17 s on 4 vCPUs (AMD EPYC).", "Our DFT code, HSE06 single point with band energies (32 atoms, 24 k-points, bands at 1 k-point): 3.0 min on 16 vCPUs (AMD EPYC).", "Our DFT code, r²SCAN single point with band energies (32 atoms, 54 k-points, bands at 4 k-points): 11 s on 16 vCPUs (AMD EPYC).", "Our DFT code, r²SCAN DFPT Γ-point phonons, permittivity and Born charges with their ground state (32 atoms, 36 k-points, further k-points of its own for the field's response): 3.0 min on 16 vCPUs (Intel Xeon).", "pydefect, finite-size charge corrections, 10 runs: 2 to 3 s each on 4 vCPUs (AMD EPYC), summing to 24 s.", "Its runs, timed or not, include those on the perfect crystal, and the semilocal search for the defect's structures."]}}